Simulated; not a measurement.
{"formula": "SrSnIrO6", "space_group": "P-31c", "property": "magnetic ground state among collinear orders", "method": {"name": "r²SCAN", "program": "dft", "known_error": "On insulators without a U in our tests, it told rightly whether a magnet has a net moment or is an antiferromagnet in 124 of 135, missed measured ordered moments by 0.4 μB on average, and gave an order to 9 of 22 that really have none. Its competing phases and elements may have used one too. Put on one zero, their energies agreed within 0.13 meV per atom in nine of ten, but about one magnetic run in fifty ended in another state."}, "notes": ["The moments are spins alone, and a site's is that within a sphere whose radius is about 0.4 of its atom's shortest bond. That holds only a third to three quarters of a 4d or 5d ion's spin.", "The values with spin–orbit coupling rest on a further run, with no atom moved and the spins started along c. All the others leave it out.", "The magnetic orders were compared without spin–orbit coupling, which is strong on Ir, and can change which is lowest."], "caution": "Some of these results are doubtful; see the notes after them.", "values": {"magnetic_order": "antiferromagnetic", "net_moment_μB_per_formula_unit": 0.0, "site_moments_μB": {"Ir": [1.12, -1.12], "O": [0.17, -0.17]}, "with_spin_orbit": {"sizes_of_spin_moments_μB": {"Ir": 1.05, "O": 0.16}}, "without_it_on_the_same_k_points": {"sizes_of_spin_moments_μB": {"Ir": 1.12, "O": 0.17}}, "list_of_orders": [{"order": "the ground state's order (spins opposed in 2/3 of the Ir–Ir pairs at 5.32 Å and 1/3 at 6.15 Å)", "energy_meV_per_magnetic_atom": -47}, {"order": "spins opposed in 2/3 of the Ir–Ir pairs at 5.32 Å and half at 6.15 Å", "energy_meV_per_magnetic_atom": -46}, {"order": "spins opposed in 2/3 of the Ir–Ir pairs at 5.32 Å and 2/3 at 6.15 Å", "energy_meV_per_magnetic_atom": -46}, {"order": "spins opposed in none of the Ir–Ir pairs at 5.32 Å and all at 6.15 Å", "energy_meV_per_magnetic_atom": -4.6}, {"order": "parallel spins", "energy_meV_per_magnetic_atom": 0}]}, "structure": {"cell": {"a": 5.324, "c": 10.636}, "sites": [["Sr", "2b", 0, 0, 0], ["Sn", "2c", "1/3", "2/3", 0.25], ["Ir", "2d", "2/3", "1/3", 0.25], ["O", "12i", 0.0195, 0.3833, 0.6477]], "relaxed_in": "r²SCAN", "starting_structure": "a calculated one from the Alexandria database"}, "ground_state": {"method": "r²SCAN", "program": "dft", "energy_above_hull_meV_per_atom": 29}, "notes_on_the_results": {"notes": ["By their coarse meshes of k-points, the list's energies can be several meV off.", "The magnetic order is undecided, since the states that were compared may fill their orbitals differently. The values are for the one that ends lowest. Spins are opposed in 2/3 of the Ir–Ir pairs at 5.32 Å and in 1/3 at 6.14 Å. The spins form (100) layers 1.5 to 3.1 Å apart, two up and two down.", "This is the lowest state found from seven collinear starts. The list's distances and energies, per Ir, are from rougher runs with fewer k-points, on the structure relaxed from parallel spins. With the two compared states relaxed and with the full k-points, this state lies 48 meV per Ir below parallel spins. The list leaves out further states, from −2.3 up.", "This order drops a symmetry axis through the Ir ions, whose partly filled d level can then take a filling of its orbitals that parallel spins may have missed. So its difference from parallel spins may not be a coupling of the spins, and the order is in doubt.", "Without a U, the gap in r²SCAN of a compound with moments on an open d shell can be several times too narrow."]}}